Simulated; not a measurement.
{"formula": "TmNi4Cd", "space_group": "F-43m", "property": "electric field gradients and quadrupole couplings", "method": {"name": "r²SCAN", "program": "our DFT code", "known_error": "In our tests on 74 crystals, 83 quadrupole couplings of various elements lay typically 10% from the measured ones, and within 25% four times in five, though small ones can be far off."}, "notes": ["The gradients are for atoms at rest. Vzz is the tensor's principal value of largest size. A coupling is the size of eQVzz/h, for the isotope's tabulated quadrupole moment Q (Stone, IAEA, INDC(NDS)-0833, 2021).", "The gradient at Ni is less sure than the known error says. In our repeats of gradients over 0.3 × 10²¹ V/m² that passed our other checks, our DFT code's and VASP's sizes differed by over a quarter at 17 of 48 sites of Ni and 12 of 44 of Ir, against 4% of all others.", "In our tests on five metals of lanthanides with 4f in the core, each relaxed in both codes, our DFT code's and VASP's gradients at atoms other than the lanthanide and Pt differed by up to a quarter, and small ones and their asymmetries by more.", "Any hyperfine field from the 4f moments of Tm is left out.", "The remaining notes are on the crystal's structure and ground state.", "Tm is calculated as trivalent, with its 4f electrons held in the core, so their moment and levels are left out. Its PAW file is pslibrary's, regenerated with an added f projector that was set by agreement with VASP."], "caution": "The crystal's structure or ground state is in some doubt; see the notes after the results.", "values": {"sites": {"Tm": {"Vzz_1e21_V_per_m2": 0.0}, "Ni": {"Vzz_1e21_V_per_m2": -1.8, "asymmetry": 0.0, "Vzz_axis": "along ⟨111⟩", "isotope": "61Ni", "quadrupole_coupling_size_MHz": 7.05, "highest_NQR_line_MHz": 3.52}, "Cd": {"Vzz_1e21_V_per_m2": 0.0}}}, "structure": {"cell": {"a": 6.914}, "sites": [["Tm", "4a", 0, 0, 0], ["Ni", "16e", 0.6241, 0.6241, 0.6241], ["Cd", "4c", 0.25, 0.25, 0.25]], "relaxed_in": "r²SCAN", "starting_structure": "a calculated one from the Materials Project"}, "ground_state": {"method": "r²SCAN", "program": "our DFT code", "energy_above_hull_meV_per_atom": 0, "magnetic_order_without_4f_moments": "none", "kind_of_order_is_decided_in_this_method": false}, "notes_on_the_results": {"notes": ["Among the atoms of Ni, Vzz lies along 4 different directions.", "By Löwdin's projections, Ni's d orbitals hold 8.90 electrons, and dxy + dx²−y² − (dxz + dyz)/2 − dz² is +0.13, with z along the axis of Vzz. These counts move charge from anions to cations, so they compare only between sites with like neighbours, and to about 0.03 electron. A positive imbalance makes Vzz more positive, but uneven p orbitals, which aren't counted, often outweigh it.", "The remaining notes are on the crystal's structure and ground state.", "A rougher run with a net moment of 1 μB held in the primitive cell lay 6.0 meV per atom lower, so a state with moments probably lies lower."]}, "run_times": {"this_property": ["Our DFT code, r²SCAN single point with electric field gradients, 2 runs (6 atoms): 17 s (13×13×13 k-mesh) and 32 s (17×17×17 k-mesh) on 4 vCPUs (AMD EPYC).", "Our DFT code, r²SCAN single point (6 atoms, 10×10×10 k-mesh): 14 s on 4 vCPUs (AMD EPYC).", "Together these used 4.2 vCPU-minutes."]}}